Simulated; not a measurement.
{"formula": "Y2CBr2", "space_group": "R-3m", "property": "effective masses", "method": {"name": "r²SCAN+rVV10 without spin–orbit coupling or phonons, as the bare bands' conductivity masses, averaged over each edge's carriers at 300 K", "program": "The DFT code and BoltzTraP2 26.3.1", "known_error": "In our tests against HSE06 with spin–orbit coupling, r²SCAN's mean masses were 8% off for the electrons of 12 semiconductors and 13% off for the holes of nine, which were mostly too light."}, "notes": ["A carrier's mass is the harmonic mean over directions.", "The distance to the next band is the least at one k-point, among the states within 0.1 eV of the edge.", "Spin–orbit coupling splits a degenerate valence top, and can make the holes' density-of-states mass lighter.", "Coordinates of k are in the reciprocal axes of the conventional cell.", "The remaining notes are on the crystal's structure and ground state.", "The gap in r²SCAN+rVV10 is typically 20 to 30% too narrow, by our tests."], "structure": {"cell": {"a": 3.75, "c": 29.093}, "sites": [["Y", "6c", 0, 0, 0.3791], ["C", "3a", 0, 0, 0], ["Br", "6c", 0, 0, 0.2216]], "relaxed_in": "r²SCAN+rVV10", "starting_structure": "a calculated one from the Materials Cloud three-dimensional crystals database, as copied in the data set Massive Atomic Diversity"}, "values": {"electron_mass_mₑ": 0.57, "electron_masses_by_direction_mₑ": {"in the ab plane": 0.38, "along c": 18}, "electron_density_of_states_mass_mₑ": 2.5, "effective_density_of_conduction_states_at_300_K_per_cm3": 1e+20, "conduction_bottom_at": "zone-boundary point k = (0.5, 0, 0.5)", "distance_to_the_next_conduction_band_eV": 3.07, "hole_mass_mₑ": 2.0, "hole_masses_by_direction_mₑ": {"in the ab plane": 1.4, "along c": 26}, "hole_density_of_states_mass_mₑ": 5.5, "effective_density_of_valence_states_at_300_K_per_cm3": 3.2e+20, "valence_top_at": "Γ", "distance_to_the_next_valence_band_eV": 0.0}, "ground_state": {"method": "r²SCAN+rVV10", "program": "dft", "energy_above_hull_meV_per_atom": 0, "magnetic_order": "none"}, "notes_on_the_results": {"notes": ["Two bands meet at the valence top."]}, "run_times": {"this_property": ["r²SCAN+rVV10 single point with band energies, 3 runs (5 atoms, 100 k-points): from 6 s (bands at 68 k-points) to 12 s (bands at 256 k-points) on 4 vCPUs (AMD EPYC), summing to 25 s.", "r²SCAN+rVV10 single point with band energies, 3 runs (5 atoms, 100 k-points): from 7 s (bands at 283 k-points) to 8 s (bands at 320 k-points) on 16 vCPUs (AMD EPYC), summing to 22 s.", "BoltzTraP2, band interpolation and Boltzmann transport (5 atoms, 3 bands, 637 irreducible k-points): 36 s on 4 vCPUs (AMD EPYC).", "Together these used 9.9 vCPU-minutes."]}}